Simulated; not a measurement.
{"formula": "ZnSnAsP", "space_group": "I2_12_12_1", "property": "point defect", "of": {"defect": "Gd on Zn's site"}, "method": {"name": "r²SCAN supercell at one k-point, searched from several starting structures in PBEsol, corrected for its size, and set against HSE06's band edges, with the 4f electrons of Gd held in the core, as many as Gd³⁺ has, but put in the valence for a final correction to the energy", "program": "VASP 6.6.1, with our DFT code for the band edges and the permittivity, and pydefect 0.10.1 for the correction", "known_error": "This sort of defect wasn't checked systematically, but donors' levels deeper than 0.1 eV were 0.4 eV from measured ones on average, and anion vacancies' 0.6 eV; any level at which the 4f shell of Gd gains or loses an electron is missing, and so is any charge that needs one; formation energies were 0.5 eV off for Schottky and Frenkel pairs, nearly all in halides, and a like calculation of neutral oxygen vacancies was 0.8 eV off. The correction for Gd's 4f electrons hasn't been checked against measurement."}, "notes": ["Charges from +1 to −3 were calculated, in a supercell of 48 atoms whose images lie 10.8 Å apart. There, at one mean-value k-point, away from Γ, VASP relaxed 23 defect structures with PBEsol, and then, with r²SCAN, the best at each charge that the defect held. A relaxation stops, often at its first step in the second functional, once it is predicted to gain under 4 meV more in the first or 8 meV in the second, and that gain is counted. One that runs out of steps may have up to 50 meV left. The size correction (after Kumagai and Oba) uses a static permittivity of 14.1 to 14.3 by axis.", "Only the nearest neighbours are listed, so longer bonds may be left out."], "caution": "Some of these results are doubtful; see the notes after them.", "values": {"host_band_gap_eV": 1.14, "stable_charges": [1, 0], "transition_levels": [{"charges": "+1/0", "above_valence_band_eV": 1.13, "below_conduction_band_eV": 0.01, "kind": "shallow donor"}], "formation_energy_with_fermi_level_at_valence_band_top_eV": {"+1": 1.52, "0": 2.65, "-1": null}, "formation_energy_with_fermi_level_in_mid_gap_eV": 2.09, "growth_for_these_energies": {"favours_the_defect": "most", "chemical_potentials_from_elements_at_0_K_eV": {"Gd": -3.4, "Zn": -0.74}, "in_equilibrium_with": ["the phases into which the crystal would decompose, in its place", "solid ZnSnAs₂ from the Materials Project", "solid ZnSnP₂ from the Materials Project", "solid SnAs (structure by analogy)", "solid GdP from the Materials Project"]}}, "structure": {"cell": {"a": 5.737, "b": 5.766, "c": 11.557}, "sites": [["Zn", "4c", 0, 0.25, 0.1164], ["Sn", "4c", 0, 0.25, 0.6236], ["As", "4a", 0.779, 0, 0.25], ["P", "4b", 0.25, 0.0169, 0]], "relaxed_in": "r²SCAN", "starting_structure": "a calculated one, made by putting other elements into a structure from the Materials Project or the Crystallography Open Database and relaxing it with the learned potential PET-OMat"}, "ground_state": {"method": "r²SCAN", "program": "our DFT code", "energy_above_hull_meV_per_atom": 5, "magnetic_order": "none"}, "notes_on_the_results": {"notes": ["Aligned by the mean electrostatic potential, HSE06's valence-band top lies 0.22 eV below r²SCAN's, and its conduction-band bottom 0.17 eV above r²SCAN's, whose gap is 0.75 eV with the supercell's settings. These values leave out spin–orbit coupling, which narrows the ground state's gap by 0.06 eV. Unless it is said below, a deep level stays put while those edges move, so its depth changes by that edge's shift.", "The level (+1/0) is shallow: no deeper state of its electron was found by a search that began in PBEsol, and a hydrogen-like model with a calculated band mass of 0.085 free-electron masses binds it by under 0.01 eV. No negative state was found to be stable in the gap (though the crossing (+1/−1) lies only 0.22 eV inside the conduction band).", "At a charge of +1, it has 2 P at 2.68 Å and 2 As at 2.75 Å, where Zn had 2 P at 2.38 Å and 2 As at 2.46 Å.", "At a charge of −1 it or the atoms near it can rearrange, but the best such structure that was found misses being stable by 0.45 eV where it comes nearest: it has 2 P at 2.70 to 2.74 Å, 2 As at 2.87 Å and 1 Sn at 3.11 Å, where Zn had 2 P at 2.38 Å and 2 As at 2.46 Å, and lies 0.7 Å off the site, and one P atom has moved 1.0 Å away from the defect's site.", "These energies put the crystal 5 meV per atom above its competing phases of other formulas, which is within the functional's error, so it is taken as level with them, which narrows the chemical potentials' range or fixes them.", "The 4f electrons of Gd are held in the core, so any band edge, level or trapping that they would bring is left out. But the competing phases have those electrons in the valence. So VASP repeated the finished supercell that way at a charge of +1, with the atoms held and seven more unpaired electrons, and likewise the ferromagnetic metal. That moved the formation energy by +0.20 eV at +1, which the energies here include. The change at +1 is taken to hold at a charge of 0 too, where Gd's own state is much the same. The change wasn't calculated at charges of −1, −2 and −3, where Gd's share of the defect's electrons, or of their spin, may differ. An energy or a crossing that is quoted there borrows another charge's change. That matters most where Gd has an unpaired electron, which may gain a few tenths of an eV by aligning with the 4f spin. Each charge's spin and structure were chosen with the 4f electrons still in the core.", "With the Fermi level at the valence-band top, the formation energy is roughly 4.24 eV at a charge of −1, roughly 6.30 eV at −2 and roughly 7.97 eV at −3. By these runs those charges are never stable, and in a larger cell the defect may not keep them.", "The supercell's shape and volume were held, and the strain around this Gd reaches its images, so the formation energies may be too high or too low.", "The remaining notes are on the crystal's structure and ground state.", "At its size, the gap in r²SCAN is typically 20 to 40% too narrow, by our tests, and can be under half the real one."]}, "run_times": {"this_property": ["Our DFT code, r²SCAN single point (8 atoms, 48 k-points): 7 s on 4 vCPUs (AMD EPYC).", "Our DFT code, HSE06 single point with band energies (8 atoms, 75 k-points, bands at 1 k-point): 56 s on 16 vCPUs (AMD EPYC).", "Our DFT code, r²SCAN single point with band energies (8 atoms, 5×5×5 k-mesh, bands at 4 k-points): 12 s on 4 vCPUs (AMD EPYC).", "Our DFT code, r²SCAN DFPT Γ-point phonons, permittivity and Born charges with their ground state (8 atoms, 200 k-points, further k-points of its own for the field's response): 6.9 min on 16 vCPUs (AMD EPYC).", "pydefect, finite-size charge corrections, 26 runs: 2 to 6 s each on 4 vCPUs, summing to 80 s.", "Its runs, timed or not, include those on the perfect crystal, and any on an element, but not those behind its hull of competing phases."]}}